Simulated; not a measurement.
{"formula": "ScPt2Zn4", "space_group": "P4_2/mnm", "property": "relaxed structure and formation energy", "method": {"name": "r²SCAN", "program": "our DFT code", "known_error": "On alloys and other crystals with few anions or none in our tests, it missed measured formation enthalpies by 0.05 eV per atom and volumes by 1.5% on average. Its competing phases and elements may have used any of our builds. Put on one zero, their energies agreed within 0.13 meV per atom in nine of ten, but about one magnetic run in fifty ended in another state."}, "notes": ["A learned potential took the relaxation's first steps, and DFT finished it. No distortion of lower symmetry was looked for, except any that an order of spins or orbitals brings, so the crystal may be unstable against one.", "The values with spin–orbit coupling rest on a further run, with no atom moved. All the others leave it out. In our tests on six compounds, our DFT code and VASP differed by 0.01 eV per atom on average in the coupling's effect on the formation energy.", "The hull is built from a list of measured and predicted phases of these elements, in the same method. Most of those were relaxed by a learned potential and then loosely by DFT, which in a few left the potential's cell as it was.", "In our tests the cohesive energies of 22 transition metals missed by 0.4 eV per atom on average, and a compound carries its elements' errors in proportion.", "The states at the Fermi level are averaged over about 0.1 eV.", "The formation energy is relative to hcp Sc (ferromagnetic in r²SCAN, unlike the real metal; the moments lower that metal by about 40 meV per Sc atom), fcc Pt and hcp Zn.", "Our list of phases has no other structure of this formula, so none was compared."], "structure": {"cell": {"a": 7.174, "c": 4.33}, "sites": [["Sc", "2a", 0, 0, 0], ["Pt", "4f", 0.281, 0.281, 0], ["Zn", "8i", 0.1398, 0.607, 0]], "relaxed_in": "r²SCAN", "before_relaxation": {"source": "a calculated one from the Alexandria database", "space_group": "P4_2/mnm", "cell": {"a": 7.297, "c": 4.323}, "sites": [["Sc", "2a", 0, 0, 0], ["Pt", "4f", 0.293, 0.293, 0], ["Zn", "8i", 0.139, 0.6096, 0]]}}, "values": {"formation_energy_eV_per_atom": -0.622, "energy_above_hull_meV_per_atom": 65, "cohesive_energy_eV_per_atom": 3.66, "band_gap_eV": 0.0, "states_at_fermi_level_per_eV_per_atom": 0.38, "unenhanced_sommerfeld_coefficient_mJ_per_K2_per_mol_of_atoms": 0.89, "density_g_per_cm3": 10.38, "volume_Å3_per_atom": 15.92, "magnetic_order": "none", "formation_energy_with_spin_orbit_eV_per_atom": -0.606, "band_gap_with_spin_orbit_eV": 0.0, "states_at_fermi_level_with_spin_orbit_per_eV_per_atom": 0.38, "dimensions_of_bonding": 3, "is_polar": false, "nearest_neighbours_Å": {"Zn–Zn": 2.53, "Pt–Zn": 2.55, "Sc–Pt": 2.85}, "neighbours": {"Sc": "6 Pt (2 at 2.85 and 4 at 3.10 Å) and 4 Zn at 2.99 Å", "Pt": "6 Zn (2 at 2.55 and 4 at 2.56 Å) and 3 Sc (1 at 2.85 and 2 at 3.10 Å)", "Zn": "6 Zn (1 at 2.53, 1 at 2.57 and 4 at 2.81 Å), 3 Pt (1 at 2.55 and 2 at 2.56 Å) and 1 Sc at 2.99 Å"}, "lowest_mixture_of_other_formulas": [{"formula": "PtZn3", "space_group": "I4/mmm", "share_of_atoms": 0.571, "formation_energy_eV_per_atom": -0.441, "structure_is_from": "the Materials Project"}, {"formula": "ScPtZn", "space_group": "Cmcm", "share_of_atoms": 0.429, "formation_energy_eV_per_atom": -1.015, "structure_is_from": "the Materials Project"}], "energy_above_that_mixture_meV_per_atom": 65}, "notes_on_the_results": {"notes": ["No lower state came from starting with parallel or opposed spins."]}, "run_times": {"relaxation_and_ground_state": ["The learned potential PET-MAD, first guess at the structure, which DFT may not use (14 atoms): 27 s on 4 vCPUs (AMD EPYC).", "Our DFT code, r²SCAN single point, 8 runs (14 atoms): from 11 s (160 k-points, light settings) to 35 s (384 k-points) on 4 vCPUs (Intel Xeon), summing to 3.3 min.", "Our DFT code, r²SCAN single point, 4 runs (28 atoms, spin-polarised, light settings): from 18 s to 32 s (both of those: 72 k-points) on 16 vCPUs, summing to 1.7 min.", "Our DFT code, r²SCAN relaxation, 2 runs (14 atoms): 9 s (160 k-points, 7 steps) and 17 s (384 k-points, 6 steps) on 16 vCPUs (AMD EPYC).", "Our DFT code, r²SCAN single point with band energies (14 atoms, 192 k-points, bands at 128 k-points): 10 s on 16 vCPUs (AMD EPYC).", "Our DFT code, r²SCAN single point with density of states (14 atoms, 108 k-points, 864-point k-mesh for the density of states): 7 s on 16 vCPUs (AMD EPYC).", "Our DFT code, r²SCAN+SOC single point with density of states (14 atoms, 108 k-points, 864-point k-mesh for the density of states): 31 s on 16 vCPUs (AMD EPYC).", "Together these used 62 vCPU-minutes."]}}